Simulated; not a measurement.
{"material": "P2₁/c Co₂Al₉(101) on Pbcn W₂C(101)", "family": "joints between two conductors", "design": {"substrate": "W2C", "film": "Co2Al9", "fit": 1}, "method": "One abrupt interface between two stoichiometric slabs in vacuum, at 0 K, with the film strained to the substrate. Indices are on the axes of each space group's standard setting. Each crystal was relaxed beforehand in r²SCAN+rVV10 in VASP. The learned potential PET-MAD ranked its faces and endings, and with D3 chose the arrangement, and but for magnetic metals and some other magnets set the film's thinning and inner displacements and each slab's far face, which DFT holds as they are. r²SCAN+rVV10 in our DFT code (PAW, 480 eV, dipole correction) relaxed up to 6 Å on each side of the interface, and the same atoms of each slab alone, for up to three pairs of endings. The values are those of the pair with the highest work of separation less the cost of its two cuts, which is the potential's. That pair's bare film is then compared, by its shape, with a table, made once beforehand, of the substrates that this library's calculations relaxed for the same cut of its face. Here the most like of them lies clearly above the lowest in a cell that tiles this one, of those with no more paired anions. So the film is also started from that lowest slab, strained to fit, and relaxed and run in the same way as the search's. It ends 0.27 J/m² lower, so the work of separation, the film's bare levels and the contact potential are that film's.", "check_against_measurements": {"summary": "The works were compared with published values for 30 pairs. The 6 pairs of solid elements, whose values rest on estimated surface energies, were 0.27 J/m² off (root mean square), but the 24 of a metal on a carbide, nitride or boride, mostly measured as liquid drops and then raised by 28% (the median by which the solid metals' calculated surface energies exceed their liquids' measured surface tensions), were 1.3 J/m² too high on average, and their differences hardly beat predicting none (1.15 against 1.26 J/m²). The work functions of 41 faces, nearly all of elements, were 0.31 eV off, and 0.11 eV too low on average. Works between other compounds, and the distance, are unchecked. About a fifth of the library was added after this comparison: most of its magnets, ordered alloys and semimetals, every crystal of over 24 atoms, and those with Pr, Nd or a noble gas.", "properties": {"work of separation": {"bar": "missed, with an error in a change of 1.18 J/m², against a bar of 0.45 and 1.44 for predicting no change", "least_change_taken_as_resolved": "1.45 J/m²"}, "contact potential": {"bar": "missed, with an error in a change of 0.41 eV, against a bar of 0.30 and 0.82 for predicting no change", "least_change_taken_as_resolved": "0.45 eV"}}}, "warnings": ["Nothing tests how far the two crystals would react in time, or whether this interface could be grown. Other faces, endings or oxygen contents can give very different values."], "caution": "Some of these results are doubtful; see the notes after them.", "substrate": {"formula": "W2C", "space_group": "Pbcn", "lattice_lengths_A": [4.705, 6.063, 5.194], "face": "(101)", "cells_in_the_ending": 1, "outer_planes_before_relaxing": "W, W₂ at 1.2 Å, WC₂ at 1.5 Å, W at 1.7 Å (the cut goes through a plane of W₂, and leaves it partly filled, with W)", "on_the_relaxed_bare_face": "each element's outermost atom lies at a depth of 0.0 Å for W and 0.7 Å for C", "bare_work_function_eV": 4.28}, "film": {"formula": "Co2Al9", "space_group": "P2_1/c", "lattice_lengths_A": [6.127, 6.216, 8.448], "face": "(101)", "cells_in_the_ending": 1, "outer_planes_before_relaxing": "Co, Al at 0.5 Å, CoAl at 1.0 Å, Al₂ at 1.3 Å", "on_the_relaxed_bare_face": "each element's outermost atom lies at a depth of 0.0 Å for Al and 0.5 Å for Co", "note": "The lattice lengths are the unstrained crystal's, and the bare levels the strained film's.", "bare_work_function_eV": 4.22}, "fit": "2 cells of Co₂Al₉(101) on 3 of W₂C(101), with [010] along [010], in 127.5 Å² and 236 atoms; the film is strained by −2.5% and −3.3% in the plane and +2.4% along its normal", "values": {"work_of_separation_J_per_m2": 3.98, "shortest_distance_across_A": 1.99, "contact_potential_eV": -0.07}, "standard_errors": {"work_of_separation_J_per_m2": 0.15, "shortest_distance_across_A": 0.05, "contact_potential_eV": 0.13}, "definitions": {"work_of_separation_J_per_m2": "The energy to part the interface into two relaxed slabs, with the film still strained.", "shortest_distance_across_A": "The shortest distance between an atom of the substrate and one of the film.", "contact_potential_eV": "The film's work function less the substrate's, on the bare faces that join.", "standard_errors": "Rough allowances for tied endings or joined cells, a field in a slab, charge in r²SCAN's bands or a semimetal's gap on the k-mesh. They aren't statistical, and leave out the method's own error."}, "search": ["the learned potential PET-MAD, with D3's dispersion, relaxed 108 placings of 9 pairs of endings, and has a work of separation of 4.51 J/m² for this one, against its own bare slabs", "W₂C ends, before relaxing and in one cell of its face, in W, W₂ at 1.2 Å, WC₂ at 1.5 Å, W at 1.7 Å (the cut goes through a plane of W₂, and leaves it partly filled, with W)", "Co₂Al₉ ends, before relaxing and in one cell of its face, in Co, Al at 0.5 Å, CoAl at 1.0 Å, Al₂ at 1.3 Å"], "other_endings": ["with Co₂Al₉ ending in CoAl, Al₂ at 0.4 Å, Al₂ at 0.7 Å, Al₂ at 1.1 Å, the search's own cells rank 0.08 J/m² behind in the same DFT, and that pair was taken no further", "with W₂C ending in W₂, WC₂ at 0.4 Å, W at 0.6 Å, W₂ at 1.8 Å, the search's own cells rank 0.20 J/m² behind in the same DFT, and that pair was taken no further", "another pair of endings ties with the first, in this ranking or in the potential's alone, so its values could have come first"], "bonding": "shortest distance across 1.99 Å (Co–C, the film's atom first); contacts within 1.17 times their covalent radii and 0.7 Å of both atoms' shortest: Co–C 0.8 per nm² at 1.99 Å, Al–C 1.6 per nm² at 2.07–2.10 Å, Co–W 7.1 per nm² at 2.34–3.34 Å, Al–W 25.1 per nm² at 2.58–3.27 Å", "structure": {"cell_A": [[6.063, 0.0, 0.0], [0.0, 21.024, 0.0], [0.0, 0.0, 38.4]], "symbols": "W C C W W W W C C W W W W C C W W W W C C W W W W C C W W W W C C W W W W C C W W W W C C W W W W C C W W W W C C W W W W C C W W W W C C W W W W C C W W W W C C W W W W C C W W W W C C W W W W C C W W W W C C W W W W C C W W W W C C W W W W C C W W W Al Al Al Al Al Al Al Al Co Al Co Al Al Al Al Al Al Al Al Co Al Co Al Al Al Al Al Al Al Al Co Al Co Al Al Al Al Al Al Al Al Co Al Co Al Al Al Al Al Al Al Al Co Al Co Al Al Al Al Al Al Al Al Co Al Co Al Al Al Al Al Al Al Al Co Al Co Al Al Al Al Al Al Al Al Co Al Co Al Al Al Al Al Al Al Al Co Al Co Al Al Al Al Al Al Al Al Co Al Co", "substrate_atoms": 126, "positions_from_the_learned_potential_A": [[0.81, 2.89, 7.43], [2.15, 1.39, 7.21], [0.67, 4.93, 7.36], [0.76, 20.93, 7.77], [3.6, 0.17, 7.92], [2.33, 4.92, 8.82], [5.31, 4.83, 8.95], [3.79, 3.45, 9.02], [5.32, 6.94, 9.15], [5.32, 2.06, 9.34], [2.31, 2.04, 9.37], [3.8, 6.78, 10.58], [0.77, 6.78, 10.63], [2.29, 5.33, 10.87], [0.75, 1.85, 10.86], [0.73, 3.93, 11.14], [3.77, 3.88, 11.2], [2.29, 1.73, 12.32], [5.32, 1.69, 12.37], [3.77, 0.27, 12.63], [5.33, 3.78, 12.63], [5.32, 5.86, 12.89], [2.29, 5.82, 12.93], [3.81, 3.68, 14.09], [0.75, 3.62, 14.13], [2.32, 2.2, 14.35], [0.74, 5.71, 14.4], [0.76, 0.79, 14.63], [3.81, 0.74, 14.7], [2.29, 5.58, 15.83], [5.34, 5.56, 15.93], [3.82, 4.16, 16.23], [5.35, 0.67, 16.14], [5.38, 2.74, 16.49], [2.31, 2.74, 16.35], [3.75, 0.4, 17.55], [0.94, 0.46, 17.5], [2.27, 6.03, 17.98], [0.79, 2.5, 17.97], [0.76, 4.58, 18.15], [3.78, 4.64, 18.32], [2.64, 2.31, 18.96], [0.81, 9.9, 7.43], [2.15, 8.4, 7.21], [0.67, 11.94, 7.36], [0.76, 6.92, 7.77], [3.6, 7.18, 7.92], [2.33, 11.93, 8.82], [5.31, 11.84, 8.95], [3.79, 10.45, 9.02], [5.32, 13.95, 9.15], [5.32, 9.07, 9.34], [2.31, 9.05, 9.37], [3.8, 13.79, 10.58], [0.77, 13.79, 10.63], [2.29, 12.34, 10.87], [0.75, 8.86, 10.86], [0.73, 10.94, 11.14], [3.77, 10.89, 11.2], [2.29, 8.74, 12.32], [5.32, 8.7, 12.37], [3.77, 7.28, 12.63], [5.33, 10.78, 12.63], [5.32, 12.87, 12.89], [2.29, 12.83, 12.93], [3.77, 10.66, 14.04], [0.74, 10.62, 14.09], [2.27, 9.19, 14.36], [0.72, 12.72, 14.35], [0.72, 7.79, 14.64], [3.76, 7.74, 14.69], [2.26, 12.59, 15.76], [5.28, 12.56, 15.83], [3.73, 11.13, 16.07], [5.29, 7.63, 16.16], [5.25, 9.72, 16.33], [2.21, 9.65, 16.41], [3.61, 7.57, 17.47], [0.81, 7.49, 17.6], [2.24, 12.99, 17.83], [0.58, 9.51, 17.9], [0.67, 11.57, 17.91], [3.63, 11.49, 18.1], [2.09, 9.58, 19.33], [0.81, 16.91, 7.43], [2.15, 15.41, 7.21], [0.67, 18.95, 7.36], [0.76, 13.93, 7.77], [3.6, 14.19, 7.92], [2.33, 18.94, 8.82], [5.31, 18.85, 8.95], [3.79, 17.46, 9.02], [5.32, 20.96, 9.15], [5.32, 16.07, 9.34], [2.31, 16.05, 9.37], [3.8, 20.8, 10.58], [0.77, 20.8, 10.63], [2.29, 19.35, 10.87], [0.75, 15.87, 10.86], [0.73, 17.95, 11.14], [3.77, 17.9, 11.2], [2.29, 15.75, 12.32], [5.32, 15.71, 12.37], [3.77, 14.29, 12.63], [5.33, 17.79, 12.63], [5.32, 19.88, 12.89], [2.29, 19.83, 12.93], [3.81, 17.7, 14.08], [0.75, 17.64, 14.13], [2.31, 16.23, 14.34], [0.76, 19.73, 14.39], [0.76, 14.81, 14.61], [3.8, 14.78, 14.66], [2.33, 19.56, 15.82], [5.39, 19.58, 15.92], [3.85, 18.15, 16.19], [5.36, 14.67, 16.1], [5.42, 16.77, 16.4], [2.35, 16.67, 16.38], [3.76, 14.44, 17.45], [0.79, 14.48, 17.58], [2.34, 19.96, 17.99], [0.85, 16.51, 17.91], [0.83, 18.55, 18.15], [3.8, 18.53, 18.26], [2.56, 16.32, 19.16], [3.63, 8.37, 31.19], [4.83, 16.45, 30.83], [2.87, 11.55, 30.77], [1.28, 9.48, 30.51], [4.15, 13.94, 30.51], [0.31, 12.22, 30.12], [1.59, 17.35, 30.3], [0.88, 14.82, 30.01], [5.61, 7.94, 29.89], [4.9, 10.06, 29.57], [4.29, 12.14, 28.92], [3.11, 15.73, 28.76], [2.21, 13.15, 28.43], [3.65, 7.92, 28.47], [5.66, 16.65, 28.2], [2.63, 10.52, 28.12], [0.57, 8.78, 27.86], [5.2, 14.05, 27.83], [0.05, 11.45, 27.49], [1.23, 15.04, 27.43], [1.91, 17.16, 26.91], [2.63, 8.76, 26.47], [3.8, 12.28, 26.4], [4.73, 9.72, 26.06], [3.23, 15.0, 26.06], [1.24, 13.25, 25.79], [4.27, 7.14, 25.72], [0.2, 15.91, 25.42], [1.72, 10.67, 25.4], [0.78, 8.1, 25.08], [5.67, 11.65, 24.99], [4.94, 13.77, 24.64], [4.24, 15.85, 24.05], [3.15, 8.9, 24.01], [2.2, 16.89, 23.67], [3.69, 11.66, 23.66], [5.72, 9.88, 23.45], [2.54, 14.27, 23.54], [0.6, 12.52, 23.02], [5.31, 7.25, 23.0], [0.12, 15.23, 22.9], [1.33, 8.26, 22.6], [2.08, 10.39, 22.14], [2.6, 12.7, 21.82], [3.91, 15.29, 21.49], [5.19, 13.35, 19.38], [3.48, 8.3, 21.26], [0.99, 16.88, 21.13], [4.18, 11.11, 20.73], [6.02, 9.15, 21.0], [2.57, 13.7, 19.74], [0.82, 11.81, 20.49], [0.59, 14.57, 20.74], [5.0, 6.92, 19.53], [4.98, 9.32, 18.97], [3.63, 18.88, 31.19], [4.83, 5.94, 30.83], [2.87, 1.04, 30.77], [1.28, 19.99, 30.51], [4.15, 3.43, 30.51], [0.31, 1.71, 30.12], [1.59, 6.84, 30.3], [0.88, 4.3, 30.01], [5.61, 18.45, 29.89], [4.9, 20.57, 29.57], [4.29, 1.63, 28.92], [3.11, 5.21, 28.76], [2.21, 2.64, 28.43], [3.65, 18.43, 28.47], [5.66, 6.14, 28.2], [2.63, 0.01, 28.12], [0.57, 19.29, 27.86], [5.2, 3.54, 27.83], [0.05, 0.94, 27.49], [1.23, 4.53, 27.43], [1.91, 6.65, 26.91], [2.63, 19.27, 26.47], [3.8, 1.77, 26.4], [4.73, 20.23, 26.06], [3.23, 4.49, 26.06], [1.24, 2.74, 25.79], [4.27, 17.65, 25.72], [0.2, 5.4, 25.42], [1.72, 0.16, 25.4], [0.73, 18.61, 25.07], [5.65, 1.12, 24.97], [4.94, 3.24, 24.49], [4.28, 5.38, 24.03], [3.06, 19.44, 23.95], [2.16, 6.32, 23.63], [3.63, 1.08, 23.48], [5.65, 20.34, 23.42], [2.6, 3.71, 23.23], [0.56, 1.91, 22.9], [5.01, 17.77, 22.95], [0.04, 4.66, 22.6], [1.14, 18.7, 22.61], [1.89, 20.71, 21.92], [2.47, 1.89, 21.48], [3.82, 5.59, 21.53], [4.53, 3.0, 20.87], [3.09, 18.35, 21.01], [1.34, 6.7, 20.68], [3.98, 0.36, 20.39], [5.72, 19.14, 20.77], [1.8, 4.05, 20.66], [0.44, 1.29, 20.12], [5.72, 4.91, 20.21], [5.29, 16.14, 19.23], [5.47, 20.4, 18.9]], "relaxed_positions_A": [[0.81, 2.89, 7.43], [2.15, 1.39, 7.21], [0.67, 4.93, 7.36], [0.76, 20.93, 7.77], [3.6, 0.17, 7.92], [2.33, 4.92, 8.82], [5.31, 4.83, 8.95], [3.79, 3.45, 9.02], [5.32, 6.94, 9.15], [5.32, 2.06, 9.34], [2.31, 2.04, 9.37], [3.8, 6.78, 10.58], [0.77, 6.78, 10.63], [2.29, 5.33, 10.87], [0.75, 1.85, 10.86], [0.73, 3.93, 11.14], [3.77, 3.88, 11.2], [2.29, 1.73, 12.32], [5.32, 1.69, 12.37], [3.77, 0.27, 12.63], [5.33, 3.78, 12.63], [5.32, 5.86, 12.89], [2.29, 5.82, 12.93], [3.81, 3.67, 14.09], [0.73, 3.61, 14.14], [2.31, 2.19, 14.34], [0.73, 5.69, 14.38], [0.75, 0.78, 14.62], [3.81, 0.74, 14.7], [2.28, 5.55, 15.83], [5.35, 5.53, 15.9], [3.83, 4.14, 16.22], [5.35, 0.64, 16.15], [5.4, 2.74, 16.47], [2.31, 2.7, 16.35], [3.76, 0.39, 17.58], [0.91, 0.43, 17.52], [2.28, 6.01, 17.97], [0.8, 2.51, 17.94], [0.74, 4.59, 18.16], [3.78, 4.6, 18.28], [2.63, 2.29, 18.95], [0.81, 9.9, 7.43], [2.15, 8.4, 7.21], [0.67, 11.94, 7.36], [0.76, 6.92, 7.77], [3.6, 7.18, 7.92], [2.33, 11.93, 8.82], [5.31, 11.84, 8.95], [3.79, 10.45, 9.02], [5.32, 13.95, 9.15], [5.32, 9.07, 9.34], [2.31, 9.05, 9.37], [3.8, 13.79, 10.58], [0.77, 13.79, 10.63], [2.29, 12.34, 10.87], [0.75, 8.86, 10.86], [0.73, 10.94, 11.14], [3.77, 10.89, 11.2], [2.29, 8.74, 12.32], [5.32, 8.7, 12.37], [3.77, 7.28, 12.63], [5.33, 10.78, 12.63], [5.32, 12.87, 12.89], [2.29, 12.83, 12.93], [3.78, 10.63, 14.06], [0.74, 10.61, 14.11], [2.27, 9.18, 14.36], [0.72, 12.7, 14.36], [0.72, 7.77, 14.63], [3.76, 7.73, 14.69], [2.28, 12.58, 15.78], [5.29, 12.56, 15.84], [3.74, 11.12, 16.11], [5.3, 7.6, 16.14], [5.27, 9.7, 16.34], [2.22, 9.65, 16.41], [3.62, 7.56, 17.47], [0.81, 7.46, 17.54], [2.23, 12.98, 17.83], [0.6, 9.49, 17.91], [0.65, 11.55, 17.91], [3.63, 11.49, 18.13], [2.08, 9.54, 19.4], [0.81, 16.91, 7.43], [2.15, 15.41, 7.21], [0.67, 18.95, 7.36], [0.76, 13.93, 7.77], [3.6, 14.19, 7.92], [2.33, 18.94, 8.82], [5.31, 18.85, 8.95], [3.79, 17.46, 9.02], [5.32, 20.96, 9.15], [5.32, 16.07, 9.34], [2.31, 16.05, 9.37], [3.8, 20.8, 10.58], [0.77, 20.8, 10.63], [2.29, 19.35, 10.87], [0.75, 15.87, 10.86], [0.73, 17.95, 11.14], [3.77, 17.9, 11.2], [2.29, 15.75, 12.32], [5.32, 15.71, 12.37], [3.77, 14.29, 12.63], [5.33, 17.79, 12.63], [5.32, 19.88, 12.89], [2.29, 19.83, 12.93], [3.8, 17.66, 14.08], [0.75, 17.62, 14.12], [2.3, 16.21, 14.35], [0.76, 19.72, 14.38], [0.75, 14.79, 14.61], [3.79, 14.78, 14.67], [2.33, 19.56, 15.83], [5.39, 19.56, 15.89], [3.84, 18.14, 16.17], [5.35, 14.66, 16.1], [5.41, 16.76, 16.37], [2.3, 16.68, 16.4], [3.75, 14.45, 17.45], [0.77, 14.46, 17.55], [2.34, 19.97, 17.98], [0.84, 16.5, 17.93], [0.8, 18.56, 18.1], [3.79, 18.52, 18.23], [2.59, 16.3, 19.16], [3.65, 8.36, 31.26], [4.84, 16.44, 30.9], [2.88, 11.55, 30.84], [1.3, 9.47, 30.58], [4.17, 13.93, 30.58], [0.33, 12.22, 30.19], [1.61, 17.35, 30.37], [0.9, 14.81, 30.08], [5.63, 7.93, 29.96], [4.92, 10.05, 29.64], [4.3, 12.13, 28.99], [3.13, 15.72, 28.83], [2.22, 13.14, 28.5], [3.67, 7.91, 28.54], [5.68, 16.64, 28.27], [2.64, 10.51, 28.18], [0.59, 8.77, 27.93], [5.22, 14.04, 27.9], [0.07, 11.44, 27.56], [1.25, 15.03, 27.5], [1.93, 17.16, 26.98], [2.64, 8.75, 26.54], [3.82, 12.28, 26.47], [4.75, 9.71, 26.13], [3.24, 14.99, 26.13], [1.25, 13.24, 25.86], [4.29, 7.13, 25.79], [0.22, 15.91, 25.49], [1.74, 10.66, 25.47], [0.81, 8.09, 25.14], [5.69, 11.65, 25.07], [4.96, 13.75, 24.71], [4.27, 15.84, 24.12], [3.17, 8.88, 24.06], [2.22, 16.86, 23.76], [3.7, 11.65, 23.71], [5.73, 9.88, 23.5], [2.57, 14.26, 23.52], [0.58, 12.53, 23.0], [5.33, 7.23, 23.04], [0.15, 15.23, 22.99], [1.36, 8.25, 22.64], [2.08, 10.38, 22.19], [2.64, 12.67, 21.82], [4.04, 15.14, 21.48], [5.21, 13.35, 19.41], [3.49, 8.27, 21.29], [1.09, 16.78, 21.22], [4.19, 11.07, 20.75], [6.03, 9.13, 21.03], [2.56, 13.71, 19.75], [0.85, 11.78, 20.5], [0.6, 14.43, 20.88], [5.05, 6.9, 19.51], [5.0, 9.3, 18.99], [3.65, 18.87, 31.26], [4.84, 5.93, 30.9], [2.88, 1.03, 30.84], [1.3, 19.98, 30.58], [4.17, 3.42, 30.58], [0.33, 1.7, 30.19], [1.61, 6.83, 30.37], [0.9, 4.3, 30.08], [5.63, 18.44, 29.96], [4.92, 20.57, 29.64], [4.3, 1.62, 28.99], [3.13, 5.2, 28.83], [2.22, 2.63, 28.5], [3.67, 18.42, 28.54], [5.68, 6.13, 28.27], [2.64, -0.0, 28.18], [0.59, 19.28, 27.93], [5.22, 3.53, 27.9], [0.07, 0.93, 27.56], [1.25, 4.52, 27.5], [1.93, 6.64, 26.98], [2.64, 19.26, 26.54], [3.82, 1.76, 26.47], [4.75, 20.22, 26.13], [3.24, 4.48, 26.13], [1.25, 2.73, 25.86], [4.29, 17.65, 25.79], [0.22, 5.39, 25.49], [1.74, 0.15, 25.47], [0.76, 18.59, 25.12], [5.66, 1.11, 25.06], [4.96, 3.22, 24.55], [4.28, 5.37, 24.12], [3.08, 19.44, 24.01], [2.16, 6.29, 23.67], [3.63, 1.08, 23.55], [5.68, 20.32, 23.45], [2.64, 3.7, 23.26], [0.55, 1.89, 22.95], [5.03, 17.74, 22.97], [0.04, 4.62, 22.64], [1.19, 18.67, 22.66], [1.91, 20.69, 21.96], [2.47, 1.87, 21.51], [3.86, 5.59, 21.56], [4.51, 3.02, 20.84], [3.13, 18.31, 21.03], [1.33, 6.64, 20.81], [3.99, 0.37, 20.41], [5.77, 19.04, 20.78], [1.82, 4.03, 20.69], [0.46, 1.25, 20.17], [5.77, 4.9, 20.23], [5.3, 16.17, 19.25], [5.5, 20.4, 18.99]], "largest_force_eV_per_A": 0.071}, "notes_on_the_results": {"warnings": ["The joined cell has rearranged, moving an atom of Al in Co₂Al₉ by 2.0 Å, and another search could end elsewhere.", "Alone, the slab of Co₂Al₉ has rearranged, moving an atom of Co by 2.3 Å. Its bare levels are that slab's, and the work is measured against it.", "The joined cell is the search's own, and wasn't started again from the lower bare film, so it may not be the lowest. A lower one would have a higher work, and could have another line-up and dipole.", "The comparison with measurements had each search's own bare slabs and joined cell, so it doesn't test a work that is found this way."]}, "run_times": ["structure search with the learned potential PET-MAD and D3 (236 atoms): 1,641 s on 16 vCPUs (AMD EPYC).", "r²SCAN+rVV10 relaxation of a slab in our DFT code, 7 runs (110 to 236 atoms): 220 to 1,452 s each on 16 vCPUs (AMD EPYC, Intel Xeon).", "r²SCAN+rVV10 single point of a slab in our DFT code, 3 runs (236 atoms): 279 to 407 s each on 60 vCPUs (AMD EPYC).", "r²SCAN+rVV10 single point of a slab in our DFT code, 4 runs (110 to 126 atoms): 100 to 127 s each on 16 vCPUs (AMD EPYC, Intel Xeon).", "r²SCAN+rVV10 relaxation of the film that starts from the table's slab in our DFT code (110 atoms): 303 s on 16 vCPUs (Intel Xeon).", "r²SCAN+rVV10 single point of the film that starts from the table's slab in our DFT code (110 atoms): 61 s on 16 vCPUs (Intel Xeon)."]}